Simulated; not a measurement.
{"formula": "CaLa3As4", "space_group": "Pm-3m", "property": "plasma frequency and Fermi velocity", "method": {"name": "r²SCAN+rVV10", "program": "The DFT code and BoltzTraP2 26.3.1", "known_error": "In our tests on 28 metals, its plasma frequencies missed the measured ones by 13% in the median and were mostly too high, most of all in the magnets Fe and FeSn, at 1.7 and 2.6 times the measured."}, "notes": ["BoltzTraP2 interpolated the bands from 56 irreducible k-points. The sums over the Fermi surface are at 300 K, without spin–orbit coupling. The plasma frequency is Drude's, unscreened. All electrons are taken to have one mean free path λ, which isn't calculated. Correlations that make electrons heavier are left out."], "structure": {"cell": {"a": 6.135}, "sites": [["Ca", "1a", 0, 0, 0], ["La", "3c", 0, 0.5, 0.5], ["As", "1b", 0.5, 0.5, 0.5], ["As", "3d", 0.5, 0, 0]], "relaxed_in": "r²SCAN+rVV10", "starting_structure": "a calculated one from the Alexandria database"}, "values": {"plasma_frequency_eV": 2.83, "rms_fermi_velocity_1e5_m_per_s": 3.66, "resistivity_times_mean_free_path_1e-16_ohm_m2": 23.1}, "ground_state": {"method": "r²SCAN+rVV10", "program": "dft", "energy_above_hull_meV_per_atom": 88, "magnetic_order": "none"}, "notes_on_the_results": {"notes": ["On their own k-mesh, these sums have 0.66 states per eV and atom at the Fermi level."]}, "run_times": {"this_property": ["r²SCAN+rVV10 single point with band energies, 2 runs (8 atoms, 256 k-points): 11 s (bands at 28 k-points) and 15 s (bands at 56 k-points) on 4 vCPUs (AMD EPYC).", "r²SCAN+rVV10 single point with band energies (8 atoms, 256 k-points, bands at 320 k-points): 16 s on 16 vCPUs (AMD EPYC).", "BoltzTraP2, band interpolation and Boltzmann transport, 2 runs (8 atoms, 9 bands): 4 s (28 irreducible k-points) and 5 s (56 irreducible k-points) on 4 vCPUs (AMD EPYC).", "Together these used 6.6 vCPU-minutes."]}}